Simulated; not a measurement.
{"formula": "Al2GeTe4", "space_group": "I-4", "property": "band gap", "method": {"name": "HSE06, without phonons or spin–orbit coupling, but for the values that name the coupling", "program": "dft", "known_error": "In our tests on 27 semiconductors to which it gave under 1 eV, HSE06 missed the measured gap by 0.2 eV on average."}, "notes": ["HSE06's band edges were sought on its k-mesh, at points where the ground state's bands lie at or near their edges, and where its own levels pointed to a narrower gap. So a place that symmetry doesn't fix is usually taken from those bands, and is only rough.", "The change that spin–orbit coupling makes to the gap is from HSE06 made self-consistent with it.", "Coordinates of k are in the reciprocal axes of the conventional cell."], "values": {"band_gap_eV": 0.9, "gap_type": "indirect", "valence_top_at": "zone-boundary point k = (0.5, 0, 0.5)", "conduction_bottom_at": "zone-boundary point k = (0, 0, 1)", "least_direct_gap_eV": 1.88, "least_direct_gap_at": "near k = (0.02, 0.49, 0)", "band_gap_with_spin_orbit_eV": 0.9, "least_direct_gap_with_spin_orbit_eV": 1.82}, "structure": {"cell": {"a": 6.385, "c": 11.414}, "sites": [["Al", "2a", 0, 0, 0], ["Al", "2c", 0, 0.5, 0.25], ["Ge", "2b", 0, 0, 0.5], ["Te", "8g", 0.2257, 0.2365, 0.8604]], "relaxed_in": "r²SCAN+rVV10", "starting_structure": "a calculated one from the Open Quantum Materials Database"}, "ground_state": {"method": "r²SCAN+rVV10", "program": "dft", "energy_above_hull_meV_per_atom": 98, "band_gap_eV": 0.6, "band_gap_with_spin_orbit_eV": 0.6, "magnetic_order": "none"}, "run_times": {"this_property": ["HSE06 single point with band energies, 2 runs (7 atoms): 10 s (16 k-points, bands at 2 k-points) and 22 s (75 k-points, bands at 7 k-points) on 16 vCPUs (AMD EPYC).", "HSE06+SOC single point with band energies (7 atoms, 16 k-points, bands at 2 k-points): 57 s on 16 vCPUs (AMD EPYC).", "Together these used 24 vCPU-minutes."]}}